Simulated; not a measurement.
{"formula": "BiCuP2Se6", "space_group": "R-3", "property": "one free layer's structure and bands, and the energy to peel it off the crystal", "method": {"name": "r²SCAN+rVV10, with HSE06 for the gap that is marked so", "program": "dft", "known_error": "In our tests its exfoliation energies lay within the wide scatter of measurements for three crystals and 35% under the one measurement for a fourth, the gaps of 11 monolayers were on average a fifth narrower than tunnelling spectra give on a substrate (which itself narrows them), and the ionisation energies of three dichalcogenides were within 0.15 eV of the usual values on a substrate, so that with the narrow gaps their affinities came out 0.4 to 0.6 eV too large, while wide-gap BN's ionisation energy was 1.5 eV too small. Those tests were all without HSE06."}, "notes": ["Here k is in the reciprocal vectors of the layer's cell.", "The layer is polar, so its ionisation energies and affinities are for its lower face and then its upper one, by the heights in its structure.", "The layer's other figures leave out spin–orbit coupling.", "The shortest contact between the crystal's layers is Se–Se.", "The layer was relaxed with about 14 Å of vacuum between its images, keeping its symmetry, and wasn't tested for distortions or unstable vibrations. Its cell is converged to about 0.3% by its stress, with any steps made between relaxations in fixed cells.", "The space group and the ground state are the bulk crystal's, as are the sizes of the errors in the later notes, though their warnings about the method hold for the layer too.", "The remaining notes are on the crystal's structure and ground state.", "r²SCAN+rVV10 puts Cu's and Ag's filled d levels too high, so such a compound's gap is typically 0.6 to 1.1 eV too narrow, and can close.", "With spin–orbit coupling a gap in r²SCAN+rVV10 is usually too narrow, so it needn't be nearer the real one than the gap without."], "caution": "Some of these results are doubtful; see the notes after them.", "values": {"exfoliation_energy_meV_per_Å2": 17.4, "exfoliation_energy_meV_per_atom": 65, "layer_band_gap_eV": 1.69, "layer_gap_is_direct": null, "layer_least_direct_gap_eV": 1.74, "layer_least_direct_gap_at": "Γ", "layer_band_gap_hse06_eV": 2.24, "layer_band_gap_with_spin_orbit_eV": 1.44, "layer_ionisation_energy_eV": [5.69, 5.98], "layer_electron_affinity_eV": [3.99, 4.29], "layer_step_in_vacuum_level_eV": 0.29, "layer_magnetic_order": "none", "layer_thickness_between_outermost_nuclei_Å": 3.57, "layer_strain_when_freed_percent": 0.0, "layer_spacing_in_the_crystal_Å": 6.75, "shortest_contact_between_layers_Å": 3.75}, "structure": {"free_layer": {"layer_group_in_its_standard_setting": "p3", "cell": {"a": 6.566, "b": 6.566, "gamma": 120.0}, "columns": ["element", "x", "y", "height_Å"], "atoms": [["Bi", 0.3333, 0.6667, 0.298], ["Cu", 0.6667, 0.3333, -1.271], ["P", 0.0, 0.0, -1.065], ["P", 0.0, 0.0, 1.201], ["Se", 0.013, 0.3262, -1.783], ["Se", 0.3132, 0.987, -1.783], ["Se", 0.6738, 0.6868, -1.783], ["Se", 0.3417, 0.2918, 1.783], ["Se", 0.7082, 0.0499, 1.783], ["Se", 0.9501, 0.6583, 1.783]], "relaxed_in": "r²SCAN+rVV10"}, "bulk_crystal": {"cell": {"a": 6.566, "c": 80.957}, "sites": [["Bi", "6c", 0, 0, 0.0454], ["Bi", "6c", 0, 0, 0.2047], ["Cu", "6c", 0, 0, 0.3585], ["Cu", "6c", 0, 0, 0.4423], ["P", "6c", 0, 0, 0.1117], ["P", "6c", 0, 0, 0.1397], ["P", "6c", 0, 0, 0.2769], ["P", "6c", 0, 0, 0.3049], ["Se", "18f", 0.0198, 0.3405, 0.7695], ["Se", "18f", 0.0088, 0.3833, 0.1864], ["Se", "18f", 0.0156, 0.3278, 0.6861], ["Se", "18f", 0.0119, 0.6233, 0.0634]], "relaxed_in": "r²SCAN+rVV10", "starting_structure": "a measured one from the Crystallography Open Database"}}, "ground_state": {"method": "r²SCAN+rVV10", "program": "dft", "energy_above_hull_meV_per_atom": 6, "magnetic_order": "none"}, "notes_on_the_results": {"notes": ["The layer's gap comes out indirect, with its valence top at a point near k = (0.06, 0.22) and its conduction bottom at Γ, but by under 0.1 eV, too little for the method to settle.", "In HSE06, by the DFT code, at the same positions and without spin–orbit coupling or a dipole correction, the layer's gap is 2.24 eV, indirect by 0.20 eV. The crystal's gap in HSE06 is 1.74 eV.", "In the DFT code's r²SCAN+rVV10, with no dipole correction, the layer's gap is 1.44 eV with spin–orbit coupling and 1.69 eV without.", "The remaining notes are on the crystal's structure and ground state.", "The crystal's relaxation moved far from the starting structure.", "The ground state's band edges weren't searched for again with spin–orbit coupling, so its gap with that may be too wide."]}, "run_times": {"this_property": ["r²SCAN+rVV10 single point, 24 runs (40 atoms, 16 k-points): 8 to 21 s each on 16 vCPUs, summing to 6.1 min.", "r²SCAN+rVV10 single point, 4 runs (10 atoms, cell with vacuum): from 8 s (9 k-points) to 21 s (16 k-points) on 4 vCPUs, summing to 67 s.", "r²SCAN+rVV10 relaxation in a fixed cell, 4 runs (10 atoms, 16 k-points, cell with vacuum): from 7 s to 7 s (both of those: 6 steps) on 16 vCPUs (AMD EPYC), summing to 28 s.", "r²SCAN+rVV10 single point with band energies, 5 runs (10 atoms, 16 k-points, cell with vacuum): from 6 s (bands at 20 k-points) to 20 s (bands at 33 k-points) on 16 vCPUs, summing to 51 s.", "HSE06 single point with band energies, 2 runs: 53 s (10 atoms, 32 k-points, bands at 4 k-points, cell with vacuum) and 88 s (40 atoms, 16 k-points, bands at 2 k-points) on 32 vCPUs.", "r²SCAN+rVV10+SOC single point with band energies, 2 runs (10 atoms, 9 k-points, cell with vacuum): 9 s (with a search for the band edges over many further k-points) and 32 s (bands at 11 k-points) on 16 vCPUs.", "Together these used 3.5 vCPU-hours."]}}